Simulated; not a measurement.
{"formula": "MgAl2Se4", "space_group": "R-3m", "property": "point defect", "of": {"defect": "Li on Mg's site"}, "method": {"name": "DD-RSH-CAM supercell at one k-point, with the atoms held where r²SCAN+rVV10 left them after a search in PBEsol, and corrected for its size", "program": "VASP 6.6.1, with our DFT code for the band gap and the permittivities, and pydefect 0.10.1 for the correction", "known_error": "Four deep acceptors' levels were 0.4 to 1.2 eV deeper than measured."}, "notes": ["Charges from +1 to −1 were calculated, in a supercell of 49 atoms whose images lie 10.3 Å apart. There, at one mean-value k-point, away from Γ, VASP relaxed nine defect structures with PBEsol, and then, with r²SCAN+rVV10, the best at each charge that the defect held. A relaxation stops, often at its first step in the second functional, once it is predicted to gain under 4 meV more in the first or 8 meV in the second, and that gain is counted. One that runs out of steps may have up to 50 meV left. The size correction (after Kumagai and Oba) uses a static permittivity of 6.4 to 9.0 by axis.", "VASP then ran DD-RSH-CAM on four of the defect's structures and on the perfect cell, with the atoms held. Those are the states that were stable in r²SCAN or might become so, and the hybrid hasn't tested any other charge. The valence-band top is the perfect cell's highest level, moved by r²SCAN's step from its k-point to the true top, and the gap of 2.7 eV is DD-RSH-CAM's by our DFT code. DD-RSH-CAM's share of exact exchange falls from 100% at short range to 19% at long range, which is the inverse of the crystal's electronic permittivity, and is half way between at 0.4 Å.", "This Li has no valence electron left to give once the defect's charge is −1, so at +1 the further holes are on the host's atoms. Only the nearest neighbours are listed, so longer bonds may be left out.", "The remaining notes are on the crystal's structure and ground state.", "The gap in r²SCAN+rVV10 is typically 20 to 30% too narrow, by our tests."], "caution": "Some of these results are doubtful; see the notes after them.", "values": {"host_band_gap_eV": 2.69, "stable_charges": [1, 0, -1], "further_charges_may_be_stable": true, "transition_levels": [{"charges": "+1/0", "above_valence_band_eV": 0.16, "below_conduction_band_eV": 2.53}, {"charges": "0/-1", "above_valence_band_eV": 0.69, "below_conduction_band_eV": 2.0}]}, "structure": {"cell": {"a": 3.875, "c": 38.693}, "sites": [["Mg", "3a", 0, 0, 0], ["Al", "6c", 0, 0, 0.2372], ["Se", "6c", 0, 0, 0.1234], ["Se", "6c", 0, 0, 0.2962]], "relaxed_in": "r²SCAN+rVV10", "starting_structure": "a calculated one from the Materials Project"}, "ground_state": {"method": "r²SCAN+rVV10", "program": "our DFT code", "energy_above_hull_meV_per_atom": 23, "magnetic_order": "none"}, "notes_on_the_results": {"notes": ["As the Fermi level rises through the gap, the defect's charge goes from +1 to 0, then −1. (+1/0) lies 0.16 eV above the valence-band top and 2.53 eV below the conduction-band bottom. (0/−1) lies 0.69 eV above the valence-band top and 2.00 eV below the conduction-band bottom.", "Counting from the valence-band top, the study from r²SCAN+rVV10's energies, in HSE06's gap of 2.1 eV, has (0/−1) at 0.64 eV. That puts (0/−1) 1.44 eV below HSE06's conduction-band bottom. That study's energy at a charge of 0 isn't plain r²SCAN's, whose self-interaction tends to spread a carrier. The trapped hole's energy is taken from its orbital, as calculated in the same structure without that carrier.", "At a charge of −1, it has 6 Se at 2.61 Å, where Mg had 6 Se at 2.66 Å. At a charge of 0, with one unpaired electron and 35% of the atoms' spin on one Se, it has 6 Se at 2.52 to 2.88 Å, where Mg had 6 Se at 2.66 Å. At a charge of +1, it has 6 Se at 2.55 to 2.71 Å, where Mg had 6 Se at 2.66 Å.", "With self-interaction taken out, the study in r²SCAN traps a hole 0.64 eV from the valence-band top, at a charge of 0. Methods can differ by half an eV or more on such a carrier, even on one structure.", "No starting structure put a second hole into the first one's distortion, so a state with two may lie lower than any here, which would deepen its level or add one.", "The remaining notes are on the crystal's structure and ground state.", "The crystal lies 23 meV per atom above another structure of this formula, one built by analogy with a form of ZnAl₂Se₄, in space group I-4."]}, "run_times": {"this_property": ["Our DFT code, r²SCAN DFPT permittivity and Born charges with their ground state (7 atoms, 98 k-points, 392-point k-mesh for the density and further k-points of its own for the field's response): 73 s on 4 vCPUs (AMD EPYC).", "Our DFT code, RPA@r²SCAN dielectric matrix at one q-point with its ground state (7 atoms, 4 k-points, 700 empty bands, 150 eV screening cutoff): 11 s on 16 vCPUs (AMD EPYC).", "Our DFT code, DD-RSH-CAM single point (7 atoms, 64 k-points): 18 s on 16 vCPUs (AMD EPYC).", "Our DFT code, DD-RSH-CAM's screened stand-in single point with band energies (7 atoms, 64 k-points, bands at 2 k-points): 37 s on 16 vCPUs (AMD EPYC).", "Our DFT code, r²SCAN single point, 2 runs (7 atoms): 10 s (256 k-points) and 11 s (64 k-points) on 4 vCPUs.", "Our DFT code, r²SCAN single point with band energies, 3 runs (7 atoms): from 6 s (128 k-points, bands at 4 k-points) to 9 s (64 k-points, bands at 59 k-points) on 4 vCPUs, summing to 23 s.", "Our DFT code, HSE06 single point with band energies (7 atoms, 64 k-points, bands at 2 k-points): 21 s on 16 vCPUs (AMD EPYC).", "Our DFT code, r²SCAN DFPT Γ-point phonons, permittivity and Born charges with their ground state (7 atoms, 98 k-points, 392-point k-mesh for the density and further k-points of its own for the field's response): 3.4 min on 4 vCPUs (Intel Xeon Platinum 8259CL).", "pydefect, finite-size charge corrections, 18 runs: 2 to 4 s each on 4 vCPUs, summing to 45 s.", "Its runs, timed or not, include those on the perfect crystal, and the semilocal search for the defect's structures."]}}